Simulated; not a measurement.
{"molecule": "Cr(PF3)2", "what": "The cross section and rate for the ionisation of bis(trifluorophosphine)chromium by electrons, with its polarisability, in the gas", "formula": "CrF6P2", "ligands": {"PF3": "trifluorophosphine"}, "about": "Each species is calculated as one molecule in vacuum, in its lowest form found. Molecules are chosen to fill series, and some have never been made.", "series": ["The ions of M(PF3)2, in the gas", "The ions of Cr(PF3)ₙ, in the gas"], "method": {"structure": "The lowest form found of the neutral, a quintet, from starts that the learned potential OrbMol-v2 proposed. It was relaxed in ωB97X-D3(BJ), in PySCF.", "cross_section": "The binary-encounter-Bethe (BEB) model of Kim and Rudd (Phys. Rev. A 50, 3954), a formula with no fitted constant, on the binding and kinetic energies of Hartree–Fock orbitals from PySCF 2.15.1. Those are in def2-TZVP. The level with the largest share (91%) of the orbital that ωB97X-D3(BJ)'s ion lacks is moved to ωB97M-V's vertical ionisation energy, as is any that lies above that, and the others keep Hartree–Fock's energies, which are often too deep. The rates depend strongly on those levels, so they're rougher than the peak. It's the total over all the ions that a collision gives, but leaves out excitation followed by autoionisation. Orbitals of like energies are listed together. Atoms beyond Ne have that basis uncontracted, and SBKJC core potentials, after Huo and Kim (Chem. Phys. Lett. 319, 576). Ionisation from those cores is left out.", "on_G₀W₀'s_levels": "The same sum, on ωB97X-D3(BJ)'s orbitals in that basis, with their binding energies from PySCF's G₀W₀ (density-fitted, by analytic continuation), and with no level moved. Each estimates a band of the photoelectron spectrum, without spin–orbit coupling, though beyond about 20 eV a real band often breaks up into satellites. Levels that DFT puts deeper than 40 eV only keep DFT's energies, and are marked so. A level's make-up is Löwdin's, in the free atoms' orbitals. Each spin has levels of its own, which only roughly stand for the ion's multiplets.", "dipole_and_polarisability": "ωB97M-V without its VV10 term, in PySCF, with all electrons in x2c-TZVPPall and diffuse functions. The polarisability is the electronic part alone, from the dipole in small static fields."}, "checks_against_measurements": ["On 1 measured peak cross section of a transition metal's compound, BEB on Hartree–Fock's levels is off by 0.30 Å² (2.0%), but that is too few to judge. BEB on G₀W₀'s levels is off by 9.7%.", "The rates, and the cross sections away from the peak, aren't checked.", "On 23 measured first photoelectron bands of transition metals' compounds (mostly closed shells), G₀W₀ is off by a mean of 0.25 eV (2.6%) and at most 0.7 eV, which passes the limit of 5% that was set beforehand. Their deeper levels aren't checked.", "On 16 measured polarisabilities (of hydrides, halides, three metallocenes and OsO4), ωB97M-V is off by a mean of 0.31 Å³ (3.6%), which passes the limit of 6% that was set beforehand, as do its trends. It had no case like this one, so this counts as unchecked."], "doubts": ["Some of these results are doubtful; see the notes after them."], "vertical_ionisation_energy_eV": {"ωB97M-V": 6.7, "PBE0-D3(BJ)": 6.82, "r²SCAN-D4": 6.93, "B2GP-PLYP-D3(BJ)": 6.67}, "Hartree–Fock_orbitals_[binding_eV,kinetic_eV,electrons]": [[6.2, 32.3, 1, "moved to the ionisation energy"], [9.4, 92.3, 1], [11.4, 118.9, 2], [11.9, 129.0, 2], [13.1, 44.5, 1], [14.5, 77.7, 1], [14.7, 53.9, 1], [14.8, 48.4, 1], [17.7, 90.5, 6], [18.1, 87.8, 5], [18.3, 87.3, 1], [19.2, 81.8, 7], [19.6, 80.7, 1], [20.6, 70.3, 5], [21.2, 73.9, 7], [24.7, 61.9, 4], [44.0, 104.7, 8], [45.5, 93.1, 4], [52.7, 81.6, 3], [64.3, 82.8, 3], [88.6, 44.9, 1], [98.0, 45.2, 1], [716.3, 1013.4, 12]], "BEB_cross_section_Å²": {"8 eV": 0.223, "10 eV": 0.577, "12 eV": 0.95, "15 eV": 1.65, "20 eV": 3.1, "30 eV": 7.0, "50 eV": 11.3, "70 eV": 13.1, "100 eV": 13.8, "200 eV": 12.6, "500 eV": 8.3, "1000 eV": 5.29}, "its_peak": {"eV": 108, "Å²": 13.9}, "BEB_rate_coefficient_for_Maxwellian_electrons_m³_per_s": {"kT = 2 eV": {"value": 6.5e-16, "with_the_methods'_highest_and_lowest_ionisation_energies": [5.6e-16, 6.6e-16]}, "kT = 3 eV": {"value": 3.1e-15, "with_the_methods'_highest_and_lowest_ionisation_energies": [2.8e-15, 3.2e-15]}, "kT = 5 eV": {"value": 1.5e-14, "with_the_methods'_highest_and_lowest_ionisation_energies": [1.4e-14, 1.5e-14]}, "kT = 10 eV": {"value": 7.4e-14, "with_the_methods'_highest_and_lowest_ionisation_energies": [7.3e-14, 7.5e-14]}}, "on_G₀W₀'s_levels": {"G₀W₀_levels_[binding_eV,kinetic_eV,electrons,make-up]": [[6.4, 51.2, 1, "37% Cr 3d, 31% P 3p"], [7.4, 105.5, 1, "61% Cr 3d"], [8.3, 107.3, 1, "84% Cr 3d"], [8.6, 125.0, 2, "91% Cr 3d"], [8.8, 127.7, 1, "93% Cr 3d"], [11.9, 53.1, 1, "34% F 2p, 28% P 3s"], [12.4, 70.0, 1, "32% Cr 3d, 31% F 2p"], [13.2, 56.9, 2, "46% F 2p, 20% P 3p"], [15.2, 92.5, 5, "100% F 2p"], [15.5, 89.1, 3, "97% F 2p"], [15.9, 88.6, 4, "97% F 2p"], [16.8, 82.0, 7, "98% F 2p"], [17.0, 80.1, 1, "98% F 2p"], [17.8, 66.9, 2, "78% F 2p"], [18.2, 62.6, 2, "74% F 2p"], [18.7, 74.0, 6, "81% F 2p"], [18.9, 75.9, 2, "84% F 2p"], [22.0, 62.0, 4, "57% F 2p, 26% P 3s"], [37.6, 105.4, 8, "88% F 2s"], [39.1, 90.6, 4, "76% F 2s"], [49.1, 81.7, 3, "99% Cr 3p", "DFT's"], [53.9, 82.9, 3, "99% Cr 3p", "DFT's"], [79.2, 44.9, 1, "98% Cr 3s", "DFT's"], [83.6, 45.3, 1, "98% Cr 3s", "DFT's"], [674.5, 1012.8, 12, "100% F 1s", "DFT's"]], "BEB_cross_section_Å²": {"8 eV": 0.244, "10 eV": 0.811, "12 eV": 1.42, "15 eV": 2.41, "20 eV": 4.9, "30 eV": 9.78, "50 eV": 14.7, "70 eV": 16.7, "100 eV": 17.4, "200 eV": 15.5, "500 eV": 10.1, "1000 eV": 6.36}, "its_peak": {"eV": 102, "Å²": 17.4}, "BEB_rate_coefficient_for_Maxwellian_electrons_m³_per_s": {"kT = 2 eV": 9e-16, "kT = 3 eV": 4.5e-15, "kT = 5 eV": 2.2e-14, "kT = 10 eV": 1e-13}, "agreement": "Its first level, at 6.43 eV, is 4% below ωB97M-V's vertical ionisation energy. Its peak is 25% above that on Hartree–Fock's levels, and its rate at kT = 3 eV is 45% above theirs."}, "in_ωB97M-V": {"dipole_moment_D": 4.36, "mean_polarisability_Å³": 15.2}, "atoms_in_ωB97X-D3(BJ)_Å": "Cr 0.000 0.000 0.000; F 2.694 -1.636 -0.885; P 2.084 -0.816 0.311; F 2.614 -1.806 1.436; F 3.205 0.263 0.543; F -0.077 2.092 -2.788; P 0.732 1.128 -1.816; F 1.325 0.239 -2.970; F 1.913 2.140 -1.577", "notes_on_the_results": {"doubts": ["In the reference determinant of B2GP-PLYP-D3(BJ), Cr(PF3)2 is a mixture of spins (⟨S²⟩ is 6.56, against 6.00 for a pure quintet), which makes B2GP-PLYP-D3(BJ) less sure."]}, "run_times": ["ωB97X-D3(BJ) relaxations of a neutral species, with its vibrations, and its single points in four functionals and with spin–orbit coupling, and its ions at that structure, its Hartree–Fock orbitals and its dipole in small fields, in PySCF (9 atoms): 2,433 s on 8 vCPUs (AMD EPYC).", "ωB97X-D3(BJ) single points of a neutral and its cation, with the neutral's Hartree–Fock orbitals and G0W0 levels, in PySCF (9 atoms): 365 s on 8 vCPUs (AMD EPYC)."]}